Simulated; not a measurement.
{"formula": "LiPuSe2", "space_group": "R-3m", "property": "magnetic ground state among collinear orders", "method": {"name": "r²SCAN", "program": "dft", "known_error": "On compounds of Ce, Yb and the actinides in our tests, it told rightly whether a magnet has a net moment or is an antiferromagnet in 29 of 41, and gave moments to 30 of 43 that have no magnetic order."}, "notes": ["The moments are spins alone, and a site's is that within a sphere whose radius is about 0.4 of its atom's shortest bond.", "The values with spin–orbit coupling rest on a further run, with no atom moved and the spins started along c. All the others leave it out. A small change in an actinide's spin doesn't show that the coupling matters little.", "A partly filled 5f shell has several states in r²SCAN, and a calculation can end in one that is up to 0.1 eV per atom above the lowest, with another gap and another ranking of the magnetic orders.", "The moments on plutonium are the spins alone, without the orbital moment, which opposes the spin and is usually as large or larger. The real moments on plutonium, and their order, may be quite different, or they may vanish. With five 5f electrons plutonium's real moment is about 1 μB at most, and with six it is zero, so a larger spin here doesn't mean a larger real moment.", "r²SCAN puts the filled 5f levels of plutonium too high and the empty ones too low, so the real gap may be much wider than r²SCAN's."], "caution": "Some of these results are doubtful; see the notes after them.", "structure": {"cell": {"a": 4.185, "c": 19.378}, "sites": [["Li", "3a", 0, 0, 0], ["Pu", "3b", 0, 0, 0.5], ["Se", "6c", 0, 0, 0.2516]], "relaxed_in": "r²SCAN", "starting_structure": "a calculated one from the Alexandria database"}, "values": {"magnetic_order": "ferromagnetic", "kind_of_order_is_decided_in_this_method": false, "net_moment_μB_per_formula_unit": 5.0, "magnetisation_T": 0.59, "site_moments_μB": {"Pu": 4.82, "Se": -0.07}, "with_spin_orbit": {"sizes_of_spin_moments_μB": {"Pu": 4.64}, "net_spin_moment_μB_per_formula_unit": 4.85}, "without_it_on_the_same_k_points": {"sizes_of_spin_moments_μB": {"Pu": 4.82}, "net_spin_moment_μB_per_formula_unit": 5.0}, "list_of_orders_from_another_structure_or_filling": [{"order": "parallel spins", "energy_meV_per_magnetic_atom": 0}, {"order": "spins opposed in none of the Pu–Pu pairs at 4.17 Å and all at 6.90 Å", "energy_meV_per_magnetic_atom": 1.0}, {"order": "spins opposed in all of the Pu–Pu pairs at 4.17 Å and 1/3 at 6.90 Å", "energy_meV_per_magnetic_atom": 12.4}, {"order": "spins opposed in all of the Pu–Pu pairs at 4.17 Å and 2/3 at 6.90 Å", "energy_meV_per_magnetic_atom": 13.2}]}, "ground_state": {"method": "r²SCAN", "program": "dft", "energy_above_hull_meV_per_atom": 0}, "notes_on_the_results": {"notes": ["By their coarse meshes of k-points, the list's energies can be several meV off.", "The runs in the list of orders had another structure, spin state or filling of the orbitals than the ground state, so their energies don't measure the coupling of its spins.", "The magnetic order is undecided, since the lowest states are too close to rank with confidence. One of them has opposed spins and no net moment, and the values are for another.", "This is the lowest state found from 15 collinear starts. The list's distances and energies, per Pu, are from rougher runs with fewer k-points, on one structure close to the final one. With the two compared states relaxed and with the full k-points, the best other state lies 0.8 meV per Pu higher. In the rougher runs, an opposed order at +1.0 meV per Pu has a gap in r²SCAN that is 0.06 eV wider than parallel spins'. The list leaves out further states, from +15.9 up.", "Parallel spins gain 111 meV per Pu on leaving the crystal's symmetry, under which the electrons share a degenerate level's orbitals equally. That comes from filling some of those orbitals rather than others, together with the distortion, and mostly from the filling if the atoms hardly move.", "Spin–orbit coupling, which the search of orders leaves out, splits an f shell's levels by itself, so the real crystal may gain nothing by distorting.", "A distortion to a lower symmetry strains the crystal by up to 0.7%, which is averaged out in the structure that is given."]}}